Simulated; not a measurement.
{"formula": "Ca2PdAu3", "space_group": "Pmm2", "property": "relaxed structure and formation energy", "method": {"name": "r²SCAN", "program": "dft", "known_error": "On alloys and other crystals with few anions or none in our tests, it missed measured formation enthalpies by 0.05 eV per atom and volumes by 1.5% on average. Its competing phases and elements may have used any of our builds. Put on one zero, their energies agreed within 0.13 meV per atom in nine of ten, but about one magnetic run in fifty ended in another state."}, "notes": ["A learned potential took the relaxation's first steps, and DFT finished it. No distortion of lower symmetry was looked for, except any that an order of spins or orbitals brings, so the crystal may be unstable against one.", "The values with spin–orbit coupling rest on a further run, with no atom moved. All the others leave it out.", "The hull is built from a list of measured and predicted phases of these elements, in the same method. Most of those were relaxed by a learned potential and then loosely by DFT, which in a few left the potential's cell as it was.", "In our tests the cohesive energies of 22 transition metals missed by 0.4 eV per atom on average, and a compound carries its elements' errors in proportion.", "The states at the Fermi level are averaged over about 0.1 eV.", "A label such as Ca1 counts that element's sites, in the structure's order.", "The formation energy is relative to fcc Ca, fcc Pd (ferromagnetic in r²SCAN, unlike the real metal; the moments lower that metal by about 10 meV per Pd atom) and fcc Au.", "Our list of phases has no other structure of this formula, so none was compared."], "values": {"formation_energy_eV_per_atom": -0.703, "energy_above_hull_meV_per_atom": 55, "cohesive_energy_eV_per_atom": 3.79, "band_gap_eV": 0.0, "states_at_fermi_level_per_eV_per_atom": 0.32, "unenhanced_sommerfeld_coefficient_mJ_per_K2_per_mol_of_atoms": 0.74, "density_g_per_cm3": 9.73, "volume_Å3_per_atom": 22.11, "magnetic_order": "none", "formation_energy_with_spin_orbit_eV_per_atom": -0.699, "band_gap_with_spin_orbit_eV": 0.0, "states_at_fermi_level_with_spin_orbit_per_eV_per_atom": 0.33, "dimensions_of_bonding": 3, "is_polar": true, "nearest_neighbours_Å": {"Pd–Au": 2.64, "Au–Au": 2.7, "Ca–Au": 3.16, "Ca–Pd": 3.17}, "neighbours": {"Ca1": "2 Pd at 3.17 Å, 10 Au (4 at 3.19, 4 at 3.23 and 2 at 3.33 Å) and 2 Ca at 3.56 Å", "Ca2": "8 Au (2 at 3.16, 4 at 3.21 and 2 at 3.28 Å), 4 Pd at 3.19 Å and 2 Ca at 3.56 Å", "Pd": "3 Au (1 at 2.64 and 2 at 2.65 Å) and 6 Ca (2 at 3.17 and 4 at 3.19 Å)", "Au1": "1 Pd at 2.64 Å, 2 Au at 2.71 Å and 6 Ca (4 at 3.21 and 2 at 3.33 Å)", "Au2": "2 Pd at 2.65 Å, 1 Au at 2.70 Å and 6 Ca (2 at 3.16 and 4 at 3.19 Å)", "Au3": "3 Au (1 at 2.70 and 2 at 2.71 Å) and 6 Ca (4 at 3.23 and 2 at 3.28 Å)"}, "shortest_distances_of_other_pairs_Å": {"Pd–Pd": 3.56}, "lowest_mixture_of_other_formulas": [{"formula": "CaAu2", "space_group": "Imma", "share_of_atoms": 0.667, "formation_energy_eV_per_atom": -0.763, "structure_is_from": "the Materials Project"}, {"formula": "Ca2Pd3Au", "space_group": "R-3m", "share_of_atoms": 0.333, "formation_energy_eV_per_atom": -0.747, "structure_is_from": "Alexandria"}], "energy_above_that_mixture_meV_per_atom": 55}, "structure": {"cell": {"a": 3.561, "b": 4.61, "c": 8.079}, "sites": [["Ca", "1a", 0, 0, 0], ["Ca", "1b", 0, 0.5, 0.4856], ["Pd", "1c", 0.5, 0, 0.3245], ["Au", "1c", 0.5, 0, 0.6517], ["Au", "1d", 0.5, 0.5, 0.162], ["Au", "1d", 0.5, 0.5, 0.8272]], "relaxed_in": "r²SCAN", "before_relaxation": {"source": "a calculated one from the Alexandria database", "space_group": "Pmm2", "cell": {"a": 3.534, "b": 4.623, "c": 8.288}, "sites": [["Ca", "1a", 0, 0, 0], ["Ca", "1b", 0, 0.5, 0.4821], ["Pd", "1c", 0.5, 0, 0.3253], ["Au", "1c", 0.5, 0, 0.6485], ["Au", "1d", 0.5, 0.5, 0.1587], ["Au", "1d", 0.5, 0.5, 0.8278]]}}, "notes_on_the_results": {"notes": ["No lower state came from starting with parallel or opposed spins."]}, "run_times": {"relaxation_and_ground_state": ["The learned potential PET-MAD, first guess at the structure, which DFT may not use (6 atoms): 15 s on 4 vCPUs (AMD EPYC).", "r²SCAN single point, 15 runs: from 11 s (6 atoms, 280 k-points, light settings) to 48 s (12 atoms, 144 k-points, spin-polarised, light settings) on 4 vCPUs (AMD EPYC), summing to 6.4 min.", "r²SCAN relaxation (6 atoms, 288 k-points, 5 steps): 28 s on 4 vCPUs (AMD EPYC).", "r²SCAN single point with band energies (6 atoms, 336 k-points, bands at 300 k-points): 10 s on 16 vCPUs (AMD EPYC).", "r²SCAN single point with density of states (6 atoms, 128 k-points, 1,024-point k-mesh for the density of states): 24 s on 4 vCPUs (AMD EPYC).", "r²SCAN+SOC single point with density of states (6 atoms, 128 k-points, 1,024-point k-mesh for the density of states): 33 s on 16 vCPUs (AMD EPYC).", "Together these used 42 vCPU-minutes."]}}